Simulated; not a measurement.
{"formula": "LaCoSeO6", "space_group": "P312", "property": "spin–orbit splittings at the band edges", "method": {"name": "r²SCAN with spin–orbit coupling", "program": "dft", "known_error": "In our tests on 11 semiconductors with no atom heavier than tellurium, r²SCAN's split-off energies were typically 5% under the measured ones (in Carrier and Wei, arXiv:cond-mat/0403409), while its gaps are usually too narrow, and its spin splittings have had only one test against measurement (Sakano et al., arXiv:1205.3005)."}, "notes": ["The bands, and so the gap, were made self-consistent with spin–orbit coupling, with no atom moved.", "Coordinates of k are in the reciprocal axes of the conventional cell.", "The remaining notes are on the crystal's structure and ground state.", "In a compound of low-spin Fe, Co or Ni without moments, the gap in r²SCAN+U can be too wide as well as too narrow."], "structure": {"cell": {"a": 4.898, "c": 5.225}, "sites": [["La", "1a", 0, 0, 0], ["Co", "1d", "1/3", "2/3", 0.5], ["Se", "1f", "2/3", "1/3", 0.5], ["O", "6l", 0.383, 0.0144, 0.6968]], "relaxed_in": "r²SCAN+U (U = 2.3 eV on Co)", "starting_structure": "a guess, made by putting other elements into another crystal's structure, and relaxing or resizing it with learned potentials"}, "values": {"r²SCAN_gap_without_the_coupling_eV": 2.25, "r²SCAN_gap_with_the_coupling_eV": 2.22, "valence_top_at": "near k = (0.33, 0.33, 0.08)", "conduction_bottom_at": "near k = (0.33, 0.33, 0.08)", "valence_spin_splitting_meV": 56, "conduction_spin_splitting_meV": 25}, "ground_state": {"method": "r²SCAN+U", "program": "dft", "energy_above_hull_meV_per_atom": 38, "magnetic_order": "none"}, "notes_on_the_results": {"notes": ["Without the coupling, neither edge is a threefold level that lies clear of the other bands, so no split-off energy is given.", "Spins at the valence edge: the band's two branches lie 56 meV apart, with their spins along [0 0 1]. The edge is a valley away from the k-points at which time reversal makes them meet, so it has no linear coefficient. Of such points the band comes nearest to the edge at M, 13 meV lower, near which its branches part by 2αk, with α of 0.07 eV Å roughly along [0 1 0] and next to nothing across it.", "Spins at the conduction edge: the band's two branches lie 25 meV apart, with their spins along [0 0 1]. The edge is a valley away from the k-points at which time reversal makes them meet, so it has no linear coefficient."]}, "run_times": {"this_property": ["r²SCAN single point, 2 runs (9 atoms): 7 s (96 k-points) and 11 s (448 k-points) on 4 vCPUs (AMD EPYC).", "r²SCAN single point with band energies, 2 runs (9 atoms, 96 k-points): 9 s (bands at 26 k-points) and 14 s (bands at 96 k-points) on 4 vCPUs (AMD EPYC).", "r²SCAN+SOC single point with band energies (9 atoms, 96 k-points, with a search for the band edges over many further k-points): 15 s on 16 vCPUs (AMD EPYC).", "Together these used 6.7 vCPU-minutes."]}}